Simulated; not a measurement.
{"formula": "Cs3KCr2Br9", "space_group": "P-3m1", "property": "Bader charges", "method": {"name": "r²SCAN+U+rVV10 (U = 1 eV on Cr), with Bader's analysis of the density", "program": "our DFT code", "known_error": "In our tests on over 100 crystals, our DFT code's and VASP's mean charges of an element differed by 0.01 e in the median, and by about 0.3 e at most, in perchlorates, where our DFT code's match a calculation with all the electrons."}, "notes": ["Sites are numbered by element in the order of the structure's list, and are given only where an element's atoms differ by 0.05 e or more.", "A Bader charge is not an oxidation state: in a salt it's usually smaller, and in an alloy it also counts how the atoms share the space.", "Our own script averages the atoms' charges, and gives any maximum of the density on a bond between two like atoms of a non-metal or metalloid to those atoms.", "The remaining notes are on the crystal's structure and ground state.", "In our tests on five chlorides and bromides, the gap in r²SCAN with a U was up to 1.5 eV too narrow.", "r²SCAN+U+rVV10 can choose the wrong magnetic order, or give one to a crystal that really has none."], "caution": "The crystal's structure or ground state is in some doubt; see the notes after the results.", "structure": {"cell": {"a": 7.672, "c": 9.673}, "sites": [["Cs", "1a", 0, 0, 0], ["Cs", "2d", "1/3", "2/3", 0.3332], ["K", "1b", 0, 0, 0.5], ["Cr", "2d", "1/3", "2/3", 0.845], ["Br", "3e", 0.5, 0, 0], ["Br", "6i", 0.1779, 0.8221, 0.6961]], "relaxed_in": "r²SCAN+U+rVV10 (U = 1 eV on Cr)", "starting_structure": "a calculated one from the Alexandria database"}, "values": {"mean_charges_e": {"Cs": 0.86, "K": 0.81, "Cr": 1.41, "Br": -0.69}, "charges_of_unlike_sites_e": {"Br1": -0.69, "Br2": -0.69}, "mean_basin_volumes_Å3": {"Cs": 39.0, "K": 18.9, "Cr": 11.3, "Br": 37.2}}, "ground_state": {"method": "r²SCAN+U+rVV10", "program": "our DFT code", "energy_above_hull_meV_per_atom": 45, "magnetic_order": "ferromagnetic", "kind_of_order_is_decided_in_this_method": false}, "notes_on_the_results": {"notes": ["The remaining notes are on the crystal's structure and ground state.", "The magnetic order is undecided, since an order that lay near or below parallel spins in rougher runs has no final run on this structure.", "A distortion to a lower symmetry strains the crystal by up to 1.1% and shifts atoms by up to 0.04 Å, which is averaged out in the structure that is given."]}, "run_times": {"this_property": ["Our DFT code, r²SCAN+U+rVV10 single point with Bader charges (30 atoms, 128 k-points, spin-polarised): 9.3 min on 16 vCPUs (Intel Xeon)."]}}